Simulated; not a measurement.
{"material": "amorphous SiO₂/largely crystalline HfO₂ with an oxide layer of 50% Ga and 50% Sc", "family": "dipole layers between amorphous silica and largely crystalline hafnia", "design": {"dopant": "Ga", "codopant": "Sc", "share": 50}, "added_cations_1e14_per_cm2": {"Ga": 3.63, "Sc": 3.63}, "method": "Learned potentials made this structure. NEP89 quenched the two films, and PET-MAD relaxed them, and then, with every mass set to 25 u, melted the middle of the stack at 5000 K, held it at 3200 K for 4.5 ps, cooled it to 1400 K in 9 ps and then to 100 K, and relaxed it. r²SCAN at 500 eV (PAW, Γ point, dipole correction) then relaxed it for up to 12 steps, towards 0.12 eV/Å. Atoms tagged 0 stayed where the potentials put them, and those tagged 2 moved as one body. The undoped stacks' and crystalline oxides' values were calculated beforehand in the DFT code, with the same PAW files. A threshold shift is the vacuum step of a blank, which is the same stack with a layer of HfO₂, less this stack's.", "check_against_measurements": "This method missed its check: for six elements, differences between mean shifts were 0.32 V off, where 0.25 was allowed and predicting no change gives 0.44. That supports a large change's direction, and not its size. The other quantities are unchecked. No measured shift was compared for Ga. Measured with Sc alone, in other stacks: −0.05 V for a whole film of its oxide, with fixed charge taken out (Adachi et al., ECS Transactions 11(4), 157, 2007).", "limits": "There is no silicon channel, gate metal or fixed charge, and the layer was put at the interface by hand. The potentials have no explicit long-range electrostatics. PET-MAD's energies favour large dipoles more than r²SCAN's do, so it probably exaggerates differences between layers. The slab's free faces can set its gap. The melt's height is fixed by an assumed volume for each oxide, which the added thickness mostly repeats.", "note": "This is one small glass. Its step scatters from glass to glass by 0.6 to 1.2 V, depending on the layer, so only the mean of many is a prediction. A state's shares are as the DFT code divides it among the atoms, and another division would give other shares.", "zero_of_the_shifts": "The blank only adds HfO₂ to HfO₂, which should shift nothing, yet its vacuum step lies 0.26 ± 0.05 V from that of the stack with no layer, for an unknown cause. So the zero of these shifts is unsure by about that much, and those from the blank were mostly more negative than the measured ones. This layer's mean shift is negative from the blank and positive from the stack with no layer, so the calculation doesn't show which way it moves a threshold.", "threshold_shift_of_all_cells_V": {"mean": -0.052, "standard_error": 0.061, "cells": 126, "mean_from_the_stack_with_no_layer": 0.207}, "r2SCAN": {"vacuum_step_hafnia_less_silica_eV": -0.993, "slab_gap_eV": 4.432, "highest_filled_state_shares": {"O": 0.94, "Si": 0.03, "Hf": 0.0, "Sc": 0.03, "Ga": 0.0}, "lowest_empty_state_shares": {"O": 0.41, "Si": 0.05, "Hf": 0.12, "Sc": 0.34, "Ga": 0.08}, "threshold_shift_V": -0.358, "largest_force_left_eV_per_angstrom": 0.052, "dopants": {"Ga": {"effective_coordination_number": 3.78, "oxygen_bond_angstrom": 1.828, "share_of_its_oxygens_on_Si": 0.43, "share_of_its_oxygens_on_Hf": 0.43}, "Sc": {"effective_coordination_number": 4.61, "oxygen_bond_angstrom": 2.047, "share_of_its_oxygens_on_Si": 0.56, "share_of_its_oxygens_on_Hf": 0.33}}, "Si_O_Si_bridges": 41, "oxygens_on_one_Si": 14, "O_O_bonds": 0}, "structure_from_the_learned_potentials": {"cell_angstrom": [10.5, 10.5, 28.0], "elements": "O O O O Si O O Si O Si O Si O O O O O Si Si O O Si Si Si O Si O O O Si O O O Si Si O O O Si O Si O O Si O Si O O Si O O O O O Si O O O O O O Si O Si Si O O O Si O O Si O O Hf O O O O O Hf O Hf Hf O O O Hf Hf O Hf Hf O O Hf Hf O O O O O O O O O Hf O O Hf Hf O O O O O O O Hf O O O Hf Hf Hf O Hf Hf O O O Hf O O O Hf O O O Hf O Hf O Hf O O O Sc Sc Sc O O O O Ga O Ga O Ga O O Ga O O Sc", "tags": "11101010110011101010101001111111010100000111000000000001100111001111000111221212221211212222211111112212122121221211212111211122221221122111212211111111111111111111", "positions_angstrom": [[0.458, 4.34, 9.919], [8.091, 7.948, 9.831], [7.557, 1.927, 12.496], [5.884, 2.443, 5.327], [8.67, 1.876, 11.317], [0.564, 1.267, 5.242], [4.461, 2.547, 11.581], [8.22, 1.629, 8.127], [6.85, 6.861, 11.82], [1.717, 5.326, 9.854], [4.979, 0.571, 7.093], [3.121, 4.092, 7.51], [6.553, 9.293, 13.276], [0.575, 9.33, 9.598], [9.332, 5.983, 11.292], [8.508, 2.124, 5.088], [8.923, 8.164, 12.627], [9.2, 8.319, 5.704], [1.511, 8.243, 8.83], [8.0, 7.351, 5.098], [5.618, 1.018, 9.61], [5.835, 0.018, 8.346], [7.859, 8.685, 13.92], [1.862, 1.843, 8.604], [3.276, 1.653, 5.458], [4.475, 7.782, 8.881], [8.309, 2.229, 9.669], [3.006, 4.93, 8.911], [8.942, 5.853, 8.608], [8.333, 7.25, 11.321], [6.898, 4.718, 10.319], [1.179, 6.781, 9.376], [7.012, 6.582, 7.376], [5.942, 5.81, 10.946], [3.934, 6.487, 5.997], [3.062, 8.49, 9.431], [9.583, 1.3, 7.324], [5.411, 6.386, 5.303], [4.66, 1.943, 6.277], [0.157, 7.94, 5.055], [6.974, 6.236, 5.774], [9.318, 0.399, 11.089], [3.132, 1.692, 9.582], [7.254, 2.844, 13.879], [1.915, 0.639, 7.513], [9.534, 1.0, 5.721], [1.792, 3.168, 7.642], [2.84, 7.321, 5.138], [8.152, 7.243, 8.336], [7.395, 0.229, 7.939], [2.162, 9.77, 5.252], [4.149, 7.168, 7.439], [7.429, 4.682, 5.456], [3.195, 5.057, 6.222], [1.643, 8.293, 5.635], [4.222, 10.391, 11.398], [5.091, 6.666, 9.842], [9.048, 9.944, 5.453], [7.467, 2.858, 7.369], [4.905, 5.14, 12.046], [5.668, 3.182, 13.779], [4.343, 1.292, 10.589], [4.41, 3.12, 7.366], [1.981, 0.748, 5.867], [4.526, 3.647, 12.761], [0.592, 1.507, 9.549], [5.545, 8.982, 8.676], [10.279, 5.825, 13.95], [7.337, 3.072, 5.761], [9.196, 7.953, 7.307], [1.437, 8.235, 7.232], [0.333, 0.206, 10.496], [0.747, 0.381, 18.773], [0.51, 8.45, 19.323], [2.229, 0.453, 22.517], [0.476, 6.852, 22.941], [4.066, 3.382, 19.29], [2.232, 9.7, 20.933], [5.655, 3.347, 17.182], [5.73, 9.707, 20.929], [9.228, 0.454, 22.515], [5.729, 7.18, 21.13], [9.437, 9.703, 18.862], [5.729, 0.457, 22.513], [3.582, 5.732, 18.171], [9.339, 3.292, 17.18], [5.729, 1.93, 21.123], [7.475, 2.234, 17.24], [7.48, 8.294, 21.413], [7.48, 4.412, 22.886], [5.729, 5.707, 22.518], [0.48, 3.04, 21.415], [3.98, 4.411, 22.89], [0.541, 5.62, 18.513], [4.119, 7.161, 16.849], [0.332, 1.963, 17.594], [5.716, 8.535, 17.148], [0.65, 8.73, 14.919], [7.797, 7.362, 14.897], [1.621, 7.498, 12.626], [0.479, 4.41, 22.886], [9.23, 7.175, 21.12], [0.582, 0.626, 16.045], [7.482, 6.854, 22.94], [7.473, 8.776, 19.176], [7.48, 3.044, 21.412], [2.229, 7.173, 21.127], [9.133, 8.693, 17.152], [3.978, 8.292, 21.417], [5.746, 4.69, 18.688], [7.479, 9.662, 22.888], [0.478, 9.659, 22.884], [7.429, 3.394, 19.1], [2.229, 1.923, 21.125], [8.89, 0.882, 17.906], [4.002, 8.386, 19.307], [3.977, 6.852, 22.945], [2.122, 4.489, 18.822], [9.23, 1.926, 21.125], [3.638, 6.715, 15.0], [0.369, 3.194, 19.325], [9.264, 4.757, 18.635], [3.978, 3.043, 21.415], [3.242, 6.243, 13.092], [2.729, 8.763, 16.976], [2.255, 9.47, 18.827], [2.229, 5.703, 22.518], [5.728, 4.458, 20.931], [3.978, 1.603, 22.941], [3.98, 9.661, 22.89], [4.123, 1.971, 17.562], [7.478, 1.604, 22.938], [9.227, 9.703, 20.93], [5.866, 6.054, 17.118], [5.546, 9.712, 18.789], [9.23, 4.452, 20.929], [0.479, 1.601, 22.944], [7.579, 6.0, 18.985], [7.487, 7.302, 17.406], [8.58, 9.927, 14.597], [9.229, 5.706, 22.512], [3.54, 0.994, 16.023], [0.48, 8.289, 21.412], [2.231, 4.452, 20.934], [2.171, 2.946, 17.46], [1.314, 0.105, 11.736], [8.832, 4.446, 9.805], [2.361, 10.079, 15.4], [2.54, 9.112, 11.831], [8.715, 5.765, 16.753], [6.06, 0.901, 17.872], [7.491, 2.068, 15.272], [2.095, 5.329, 11.444], [4.876, 9.344, 12.891], [3.749, 0.413, 18.824], [0.146, 7.592, 13.652], [3.222, 4.182, 13.514], [8.68, 5.61, 14.928], [4.192, 7.752, 12.191], [3.281, 9.678, 13.713], [9.886, 9.737, 15.782], [8.077, 4.241, 13.908], [9.622, 3.121, 11.669], [0.167, 4.723, 12.113]]}, "structure_after_r2SCAN": {"cell_angstrom": [10.5, 10.5, 28.0], "elements": "O O O O Si O O Si O Si O Si O O O O O Si Si O O Si Si Si O Si O O O Si O O O Si Si O O O Si O Si O O Si O Si O O Si O O O O O Si O O O O O O Si O Si Si O O O Si O O Si O O Hf O O O O O Hf O Hf Hf O O O Hf Hf O Hf Hf O O Hf Hf O O O O O O O O O Hf O O Hf Hf O O O O O O O Hf O O O Hf Hf Hf O Hf Hf O O O Hf O O O Hf O O O Hf O Hf O Hf O O O Sc Sc Sc O O O O Ga O Ga O Ga O O Ga O O Sc", "tags": "11101010110011101010101001111111010100000111000000000001100111001111000111221212221211212222211111112212122121221211212111211122221221122111212211111111111111111111", "positions_angstrom": [[0.444, 4.277, 9.845], [8.082, 7.936, 9.817], [7.505, 1.961, 12.352], [5.884, 2.443, 5.327], [8.693, 1.83, 11.271], [0.564, 1.267, 5.242], [4.444, 2.481, 11.612], [8.22, 1.629, 8.127], [6.887, 6.746, 11.782], [1.686, 5.282, 9.819], [4.979, 0.571, 7.093], [3.121, 4.092, 7.51], [6.628, 9.272, 12.931], [0.642, 9.288, 9.654], [9.337, 5.902, 11.227], [8.508, 2.124, 5.088], [8.982, 8.13, 12.492], [9.2, 8.319, 5.704], [1.519, 8.195, 8.826], [8.0, 7.351, 5.098], [5.644, 1.064, 9.578], [5.835, 0.018, 8.346], [7.887, 8.724, 13.71], [1.862, 1.843, 8.604], [3.276, 1.653, 5.458], [4.5, 7.76, 8.877], [8.344, 2.212, 9.649], [3.008, 4.925, 8.908], [8.952, 5.852, 8.578], [8.351, 7.172, 11.262], [6.9, 4.633, 10.249], [1.149, 6.735, 9.338], [7.012, 6.582, 7.376], [5.963, 5.738, 10.879], [3.934, 6.487, 5.997], [3.07, 8.419, 9.426], [9.583, 1.3, 7.324], [5.411, 6.386, 5.303], [4.66, 1.943, 6.277], [0.157, 7.94, 5.055], [6.974, 6.236, 5.774], [9.308, 0.341, 11.05], [3.144, 1.734, 9.559], [7.283, 2.899, 13.718], [1.915, 0.639, 7.513], [9.534, 1.0, 5.721], [1.792, 3.168, 7.642], [2.84, 7.321, 5.138], [8.152, 7.243, 8.336], [7.395, 0.229, 7.939], [2.162, 9.77, 5.252], [4.149, 7.168, 7.439], [7.429, 4.682, 5.456], [3.195, 5.057, 6.222], [1.643, 8.293, 5.635], [4.216, 10.342, 11.23], [5.163, 6.624, 9.77], [9.048, 9.944, 5.453], [7.467, 2.858, 7.369], [4.876, 5.094, 11.934], [5.706, 3.268, 13.719], [4.355, 1.296, 10.544], [4.41, 3.12, 7.366], [1.981, 0.748, 5.867], [4.514, 3.641, 12.726], [0.605, 1.466, 9.547], [5.538, 8.989, 8.688], [10.339, 5.843, 13.836], [7.337, 3.072, 5.761], [9.196, 7.953, 7.307], [1.437, 8.235, 7.232], [0.346, 0.186, 10.513], [0.831, 0.452, 18.389], [0.578, 8.536, 19.013], [2.295, 0.518, 22.203], [0.543, 6.916, 22.627], [4.124, 3.437, 18.983], [2.299, 9.764, 20.618], [5.736, 3.448, 16.897], [5.796, 9.772, 20.615], [9.294, 0.519, 22.201], [5.796, 7.245, 20.816], [9.516, 9.788, 18.557], [5.795, 0.521, 22.199], [3.672, 5.807, 17.953], [9.399, 3.402, 16.881], [5.795, 1.995, 20.809], [7.549, 2.318, 17.019], [7.547, 8.358, 21.099], [7.546, 4.476, 22.572], [5.795, 5.771, 22.204], [0.547, 3.104, 21.101], [4.047, 4.475, 22.575], [0.611, 5.693, 18.243], [4.172, 7.282, 16.663], [0.398, 2.076, 17.261], [5.778, 8.651, 16.846], [0.676, 8.833, 14.678], [7.802, 7.419, 14.712], [1.655, 7.492, 12.474], [0.546, 4.474, 22.572], [9.296, 7.24, 20.806], [0.592, 0.784, 15.68], [7.549, 6.918, 22.626], [7.537, 8.852, 18.873], [7.546, 3.108, 21.098], [2.296, 7.237, 20.812], [9.182, 8.809, 16.851], [4.044, 8.356, 21.102], [5.794, 4.785, 18.398], [7.546, 9.726, 22.574], [0.544, 9.724, 22.569], [7.504, 3.47, 18.83], [2.296, 1.987, 20.811], [8.968, 0.991, 17.655], [4.072, 8.448, 18.969], [4.044, 6.917, 22.631], [2.189, 4.556, 18.521], [9.297, 1.99, 20.811], [3.673, 6.766, 14.843], [0.442, 3.254, 19.016], [9.328, 4.846, 18.368], [4.045, 3.107, 21.1], [3.256, 6.244, 12.975], [2.768, 8.875, 16.68], [2.314, 9.563, 18.521], [2.295, 5.767, 22.204], [5.795, 4.523, 20.617], [4.045, 1.667, 22.627], [4.047, 9.725, 22.576], [4.196, 2.058, 17.251], [7.544, 1.668, 22.624], [9.293, 9.768, 20.616], [5.919, 6.165, 16.859], [5.61, 9.807, 18.488], [9.296, 4.517, 20.614], [0.546, 1.665, 22.63], [7.626, 6.08, 18.724], [7.537, 7.405, 17.144], [8.56, 10.006, 14.346], [9.295, 5.77, 22.198], [3.599, 1.095, 15.713], [0.546, 8.353, 21.098], [2.298, 4.516, 20.619], [2.237, 3.04, 17.14], [1.309, 0.11, 11.768], [8.842, 4.42, 9.74], [2.386, 10.196, 15.119], [2.543, 9.104, 11.677], [8.784, 5.868, 16.531], [6.119, 0.992, 17.588], [7.594, 2.094, 15.064], [2.052, 5.267, 11.405], [4.921, 9.285, 12.693], [3.816, 0.492, 18.505], [0.192, 7.605, 13.501], [3.22, 4.189, 13.476], [8.7, 5.657, 14.733], [4.213, 7.708, 12.024], [3.362, 9.641, 13.538], [9.911, 9.879, 15.485], [8.128, 4.288, 13.699], [9.706, 3.001, 11.671], [0.171, 4.64, 12.098]]}, "run_times": ["melt and quench of 2 cells with the learned potential PET-MAD, 64 runs (164 atoms): 2,582 to 6,351 s each on 4 vCPUs (AMD EPYC, Intel Xeon).", "r²SCAN relaxation, 127 runs (164 atoms): 113 to 1,102 s each on 16 vCPUs (AMD EPYC, Intel Xeon).", "HSE06 single point, 4 runs (164 atoms): 692 to 893 s each on 16 vCPUs (AMD EPYC, Intel Xeon)."]}